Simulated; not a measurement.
{"step": "Ni(tmeda)(C2H5)Cl* + H* → Ni(tmeda)Cl* + C2H6*", "abbreviations": {"tmeda": "tetramethylethylenediamine, C6H16N2"}, "face": "NiAl(100)", "about": "Part of a network of reactions for the thermal atomic layer deposition of NiAl on itself. The slab was cut from the crystal at rev-vdW-DF2's lattice (a = 2.881 Å), and is 8.6 Å thick, with its lowest 57% of atoms held and Al outermost. In rev-vdW-DF2 its surface energy is 26% above that of the lowest face that was tried, (110), at chemical potentials midway between those of the film's equilibria with its two neighbouring solids. In rev-vdW-DF2's tests of this slab with Cl, CO and an adatom, a finer k-mesh than the energies' moved an energy of adsorption by up to 0.02 eV (1.4%), a wider cell (where the site was the same) by 0.007 eV (0.4%), and more held layers by 0.03 eV (1.9%), where the percentages are of those energies' mean size.", "method": "Plane-wave PAW DFT in our DFT code. rev-vdW-DF2 made the structures and vibrations, from starts that learned potentials proposed, and r²SCAN+rVV10, optB88-vdW and RPBE are single points on those structures. optB88-vdW is close kin to rev-vdW-DF2, so their agreement shows little, and RPBE has no dispersion, so it binds large fragments too weakly. A star marks what is adsorbed. Each fragment is alone in its cell on a clean face, where a film that grows is crowded and rough. Energies are electronic, with no zero-point energy unless they say so. The slab is Al72Ni54, with its lowest 72 atoms held, in a cell of 1.49 nm² by 27.5 Å, with a dipole correction. Its k-mesh is 2×2 shifted for structures and 3×3 shifted for energies, which are extrapolated from a Gaussian smearing of 0.2 eV. Each energy had a search for lower electronic states. rev-vdW-DF2's also tested for a magnet, and the other methods have spin only where it found one. Wavenumbers are with the slab held still, so by the reduced mass the stretch of a bond to one of its atoms is too low, by up to about half where that atom is much the lighter. Reactants and products are each at their lowest found, and apart, from runs that aren't among those timed here. Atoms count as bonded within 1.22 times the sum of their covalent radii plus 0.1 Å, and hollows of different stacking aren't told apart.", "search": "The learned potential PET-MAD began 18 scans and 40 guesses with the bonds half made, and refined the lowest, which it also tried at 24 other places. Another learned potential climbed from 32 copies of the lowest tops. DFT tried 1 of the lowest paths, and a lower one may exist. Moves between sites and conformers are taken to be faster than the step. One calculator jumped between all these structures, which is the likely cause of any warning on its trajectory's energy.", "known_errors": ["Against 15 barriers of small molecules on Ru, Rh, Ir and NiAl, derived from measurements (three are those of functionals that match molecular beams, one of them RPBE), the mean absolute error was 0.41 eV (46% of the mean size) in rev-vdW-DF2, 0.50 (55%) in r²SCAN+rVV10, 0.35 (39%) in optB88-vdW and 0.16 (18%) in RPBE. On average rev-vdW-DF2 put the 7 from the gas 0.56 eV (77%) too low, the 5 splittings on the surface 0.29 eV (31%) too low and the 3 recombinations 0.28 eV (22%) too high. In rev-vdW-DF2, 29 differences between them of over 0.2 eV (0.87 on average) were 58% off, and 86% had the right sign. So rev-vdW-DF2 missed our pass mark (0.2 eV and 25%, with differences under 50% off and 85% right in sign). RPBE met it. Trends between faces are barely tested. No measured case had a halogen, a precursor or a large ligand, or was on Mo or a silicide.", "In all 26 whole reactions that were checked against tabulated enthalpies (of metal halides, carbonyls and RuO₄), all four methods put the way from the gaseous precursor to the film too far uphill, by a mean 1.6 to 1.9 eV a molecule (47% to 57% of the mean size). Their spread doesn't show this error, and how it's shared among the steps is unknown.", "A random 162 steps were searched again on PET-MAD alone, about three times as hard and from another seed. In rev-vdW-DF2 its top was over 0.1 eV lower (about 14% of a typical barrier) in 24, and that much higher in 11. Only 10 of the lower ones were converged saddles that lead to the products, and those were at most 0.5 eV lower.", "As a test of the program alone, VASP made r²SCAN+rVV10 single points on the same structures for 1099 steps of smaller fragments without spin. Its barriers differed from our DFT code's by a mean 0.004 eV (0.6% of their mean size), and by at most 0.03."], "outcome": "The top is a saddle that was converged on DFT's forces, with a negative curvature along its mode. DFT relaxations from its two sides gave the structures before and after it. Those could stop at 0.05 eV/Å, so either may be a shelf and no true minimum. The Ni–C distance is already 2.55 Å in the minimum before this saddle, which is past what counts as a bond. ", "top_above_the_reactants_eV": {"r²SCAN+rVV10": -0.28, "optB88-vdW": -0.14, "RPBE": 0.13}, "reaction_energy_eV": {"rev-vdW-DF2": -1.98, "r²SCAN+rVV10": -2.0, "optB88-vdW": -1.89, "RPBE": -2.17, "range": "0.28 eV, 14% of their mean size (0.11 eV without RPBE)", "signs": "agree"}, "rates": {"about": "By transition-state theory, at kT/h over the highest in free energy of the top and the two sides, with no tunnelling, diffusion or count of equivalent paths. Where two fragments meet, a constant is per site, and is to be multiplied by both coverages. The adsorbate's atoms vibrate harmonically on a rigid slab, with imaginary modes and those under 50 cm⁻¹ raised to that, which understates the entropy of what is loosely bound.", "°C": [200, 300, 400], "forward": {"rev-vdW-DF2_zero_point_change_to_the_top_eV": -0.05, "rev-vdW-DF2_prefactor_over_the_top_at_300_°C_per_s": "1.1e+12", "log10_rate_constant_per_s": {"rev-vdW-DF2": [13.0, 13.1, 13.1], "r²SCAN+rVV10": [13.0, 13.1, 13.1], "optB88-vdW": [13.0, 13.1, 13.1], "RPBE": [11.1, 11.3, 11.4], "range": [1.9, 1.8, 1.7], "range_without_RPBE": [0.0, 0.0, 0.0]}}, "backward": {"rev-vdW-DF2_zero_point_change_to_the_top_eV": -0.18, "rev-vdW-DF2_prefactor_over_the_top_at_300_°C_per_s": "2.3e+10", "log10_rate_constant_per_s": {"rev-vdW-DF2": [-8.4, -4.9, -2.4], "r²SCAN+rVV10": [-8.5, -5.0, -2.5], "optB88-vdW": [-7.4, -4.1, -1.7], "RPBE": [-12.2, -8.3, -5.5], "range": [4.8, 4.2, 3.8], "range_without_RPBE": [1.1, 0.9, 0.8]}}}, "in_rev-vdW-DF2": {"apart": {"Ni(tmeda)(C2H5)Cl*": "Ni to 2 Al; H to 1 Al; Cl to 2 Al", "H*": "H to 1 Al", "Ni(tmeda)Cl*": "Ni to 4 Al and 1 Ni; N to 1 Al; Cl to 1 Al", "C2H6*": "no bond to the slab"}, "along_the_path": {"before": {"eV_against_the_top_on_the_structures_mesh": -1.58, "parting_Ni1–C2_Å": 2.55, "forming_C2–H34_Å": 2.92, "bonded": "Ni to 4 Al and 1 Ni; C to 1 Al; N to 1 Al; Cl to 1 Al; H to 1 Al"}, "top": {"eV_against_the_top_on_the_structures_mesh": 0.0, "parting_Ni1–C2_Å": 2.92, "forming_C2–H34_Å": 1.49, "bonded": "Ni to 4 Al and 1 Ni; C to 1 Al; N to 1 Al; Cl to 1 Al; H to 2 Al"}, "after": {"eV_against_the_top_on_the_structures_mesh": -1.71, "parting_Ni1–C2_Å": 4.83, "forming_C2–H34_Å": 1.1, "bonded": "Ni to 4 Al and 1 Ni; N to 1 Al; Cl to 1 Al"}}, "at_the_top": {"bonds_to_the_slab_Å": {"Ni1–Al(s)": [2.35, 2.38, 2.65, 2.66], "Ni1–Ni(s)": [2.72], "C2–Al(s)": [2.31], "N24–Al(s)": [2.25], "Cl33–Al(s)": [2.29], "H34–Al(s)": [1.87, 1.97]}, "own_bonds_Å": {"C2–C5": 1.52, "Ni1–N13": 2.21, "C9–N13": 1.48, "N13–C14": 1.49, "N13–C18": 1.48, "C18–C21": 1.52, "C21–N24": 1.5, "N24–C25": 1.48, "N24–C29": 1.49, "Ni1–Cl33": 2.43}, "bader_charge_e": -2.46, "bader_charges_e": {"Ni1": -0.75, "C2": -0.39, "C5": 0.02, "C9": 0.3, "N13": -0.93, "C14": 0.28, "C18": 0.29, "C21": 0.27, "N24": -1.09, "C29": 0.27, "Cl33": -0.79}, "work_function_eV": {"clean": 4.24, "with_it": 3.01}, "d_band_centre_of_the_bonded_atoms_when_clean_eV": -1.97, "largest_move_of_a_slab_atom_Å": 0.19, "wavenumbers_cm-1": "1287i 70 72 78 85 101 110 126 132 140 144 154 156 173 191 199 207 223 227 231 245 260 278 299 308 308 325 345 354 443 447 468 497 523 542 714 780 809 847 880 964 970 973 996 1006 1010 1050 1065 1080 1081 1092 1120 1130 1169 1171 1175 1216 1222 1246 1261 1295 1333 1346 1375 1381 1386 1394 1406 1408 1417 1419 1421 1423 1425 1434 1438 1439 1440 1447 1452 1455 2804 2853 2879 2886 2886 2889 2892 2895 2901 2927 2943 2967 2968 2975 2975 3003 3011 3014 3020 3046 3053", "structure_Å": "Ni1 0.00 0.00 1.43; C2 -2.69 0.56 2.41; H3 -2.33 1.51 2.83; H4 -1.84 -0.14 2.51; C5 -3.89 0.00 3.16; H6 -4.05 -1.06 2.91; H7 -3.76 0.08 4.25; H8 -4.80 0.56 2.88; C9 0.39 -0.28 4.45; H10 0.61 -0.86 5.36; H11 1.16 0.49 4.30; H12 -0.58 0.23 4.57; N13 0.32 -1.17 3.27; C14 -0.75 -2.17 3.51; H15 -0.83 -2.85 2.65; H16 -0.53 -2.75 4.42; H17 -1.72 -1.66 3.65; C18 1.57 -1.95 3.14; H19 1.65 -2.63 4.02; H20 1.47 -2.58 2.24; C21 2.82 -1.09 3.04; H22 3.14 -0.76 4.04; H23 2.62 -0.18 2.44; N24 3.98 -1.80 2.41; C25 5.19 -1.03 2.79; H26 5.08 0.01 2.45; H27 6.07 -1.48 2.31; H28 5.31 -1.04 3.89; C29 4.13 -3.16 2.99; H30 5.08 -3.59 2.63; H31 4.16 -3.10 4.10; H32 3.32 -3.82 2.67; Cl33 0.19 2.24 2.35; H34 -3.40 1.35 1.37; Ni(s) -0.27 0.27 -1.26; Al(s) -0.14 -1.83 -0.03; Al(s) -0.17 2.28 0.08; Al(s) 1.85 0.21 -0.06; Al(s) -2.32 0.25 0.15; Al(s) 3.89 -1.88 0.17; Al(s) -4.30 2.32 0.05"}}, "notes": ["Whatever has over nine atoms other than H is in a wider cell than the rest. Each energy is taken against its own cell's clean slab.", "In rev-vdW-DF2, r²SCAN+rVV10, optB88-vdW the top lies below the reactants or the products, so the barrier is only the rise to the higher of those."], "doubts": ["Some of these results are doubtful; see the notes after them."], "notes_on_the_results": {"doubts": ["Ni(tmeda)(C2H5)Cl* has a pose 1.27 eV lower in rev-vdW-DF2 that counts as broken, though its Ni–C distance is only 2.58 Å, so its energy depends on where a bond is taken to end."]}, "run_times": ["a search for a fragment's poses with the learned potential PET-MAD (159 atoms): 2,377 s on 16 vCPUs (Intel Xeon).", "a search for a step's saddles with the learned potential PET-MAD (160 atoms): 4,696 s on 16 vCPUs (Intel Xeon).", "rev-vdW-DF2 search for a saddle and its ends in our DFT code, with the learned potential PET-MAD choosing the steps, 2 runs (160 atoms): 529 to 1,424 s each on 16 vCPUs (AMD EPYC, Intel Xeon).", "rev-vdW-DF2 relaxation of a slab in our DFT code (126 atoms): 69 s on 16 vCPUs (Intel Xeon).", "rev-vdW-DF2 single point on a slab in our DFT code, with a search for lower electronic states, 3 runs (126 to 160 atoms): 41 to 721 s each on 16 vCPUs (AMD EPYC).", "r²SCAN+rVV10 single point on a slab in our DFT code, with a search for lower electronic states, 2 runs (126 to 160 atoms): 311 to 746 s each on 16 vCPUs (Intel Xeon).", "optB88-vdW single point on a slab in our DFT code, with a search for lower electronic states, 2 runs (126 to 160 atoms): 189 to 259 s each on 16 vCPUs (Intel Xeon).", "RPBE single point on a slab in our DFT code, with a search for lower electronic states, 2 runs (126 to 160 atoms): 164 to 196 s each on 16 vCPUs (Intel Xeon).", "searches for saddles and their ends with a learned potential, and not DFT (160 atoms): 22 s on one shared H100.", "rev-vdW-DF2 force constants of an adsorbate by finite differences in our DFT code, 6 runs (160 atoms): 766 to 1,382 s each on 16 vCPUs (AMD EPYC, Intel Xeon)."]}